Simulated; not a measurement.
{"formula": "Ba3ScGa2O8", "space_group": "C2/m", "property": "magnetic ground state among collinear orders", "method": {"name": "r²SCAN", "program": "dft", "known_error": "On insulators without a U in our tests, it told rightly whether a magnet has a net moment or is an antiferromagnet in 124 of 135, missed measured ordered moments by 0.4 μB on average, and gave an order to 9 of 22 that really have none. Its competing phases and elements may have used any of our builds. Put on one zero, their energies agreed within 0.13 meV per atom in nine of ten, but about one magnetic run in fifty ended in another state."}, "notes": ["The moments are spins alone, and a site's is that within a sphere whose radius is about 0.4 of its atom's shortest bond.", "A label such as O2 counts that element's sites, in the structure's order.", "Where the moments lie on non-metals, the gap in r²SCAN can be far narrower than a hybrid functional's."], "caution": "Some of these results are doubtful; see the notes after them.", "structure": {"cell": {"a": 10.1, "b": 5.796, "c": 7.427, "beta": 93.19}, "sites": [["Ba", "2a", 0, 0, 0], ["Ba", "4i", 0.3325, 0, 0.3419], ["Sc", "2c", 0, 0, 0.5], ["Ga", "4i", 0.3398, 0, 0.7684], ["O", "4i", 0.1609, 0, 0.7054], ["O", "4i", 0.3854, 0, 0.0106], ["O", "8j", 0.0906, 0.2464, 0.3423]], "relaxed_in": "r²SCAN", "starting_structure": "a calculated one from the Alexandria database"}, "values": {"magnetic_order": "ferromagnetic", "kind_of_order_is_decided_in_this_method": false, "net_moment_μB_per_formula_unit": 1.0, "magnetisation_T": 0.054, "site_moments_μB": {"O2": 0.42}, "list_of_orders_from_another_structure_or_filling": [{"order": "spins opposed in 1/3 of the O–O pairs at 3.35 Å and all at 7.49 Å (0.3 μB on O)", "energy_meV_per_magnetic_atom": -2.5}, {"order": "spins opposed in 1/3 of the O–O pairs at 3.35 Å and none at 7.49 Å (0.3 μB on O)", "energy_meV_per_magnetic_atom": -1.5}, {"order": "parallel spins (0.3 μB on O)", "energy_meV_per_magnetic_atom": 0}, {"order": "spins opposed in none of the O–O pairs at 3.35 Å and all at 7.49 Å (0.3 μB on O)", "energy_meV_per_magnetic_atom": 3.5}]}, "ground_state": {"method": "r²SCAN", "program": "dft", "energy_above_hull_meV_per_atom": 60}, "notes_on_the_results": {"notes": ["By their coarse meshes of k-points, the list's energies can be several meV off.", "The runs in the list of orders had another structure, spin state or filling of the orbitals than the ground state, so their energies don't measure the coupling of its spins.", "The crystal's relaxation began in space group P-3m1 with 14 atoms in the primitive cell, and didn't keep that symmetry.", "The magnetic order is undecided, since the lowest states are too close to rank with confidence. One of them has opposed spins and no net moment, and the values are for another.", "This is the lowest state found from nine collinear starts. The list's distances and energies, per magnetic atom, are from rougher runs with fewer k-points, on the structure to which parallel spins first relaxed. With the two compared states relaxed and with the full k-points, the best other state (spins opposed in 2/3 of the pairs at 3.35 Å and all at 7.49 Å) lies 0.4 meV per magnetic atom higher. The gap depends on the order: in r²SCAN and on the same k-points, another state, with opposed spins and no net moment, has a gap that is 0.12 eV wider. The list leaves out further states, from +4.0 up. The atoms that count as magnetic here are 1/4 of the O.", "Parallel spins gain 187 meV per magnetic atom by a distortion that changes the crystal's symmetry, to which an opposed order led, and the comparison allows for that."]}}